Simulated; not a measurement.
{"material": "amorphous MgO on monolayer WSe₂", "family": "amorphous insulators on monolayer channels", "design": {"channel": "WSe2", "host": "Mg", "guest": "Mg", "share": 0.2, "nitrogen": 0}, "what": "one periodic stack of amorphous MgO and monolayer WSe₂, with two interfaces", "formula": "Mg78W12H8O82Se24", "method": "A stack is periodic, with one perfect trigonal prismatic sheet of 12 formula units between the two faces of a film of the insulator. The film was melted and quenched alone by the learned potential PET-MAD, with every mass set to 25 u, and four hydrogens on each face, which extra anions balance (two H₂O in an oxide). Restraints kept it within 21 Å, the anions apart, and each hydrogen on an anion near its face. That potential, with D3's dispersion, laid the sheet on the film and set the stack's height. Then r²SCAN+rVV10 relaxed its atoms for up to about eight steps at Γ, and r²SCAN at one other k-point lined up the sheet and the film's middle by the potentials at their atoms. The insulator's edges are medians over 6 cells of the glass alone, which PET-MAD quenched and r²SCAN relaxed. They are from PBE0 with 1/ε∞ of exact exchange, in one snapshot of PET-MAD's zero-point and 300 K vibrations. The sheet is cut from the 2H crystal, as r²SCAN+rVV10 relaxes that. Its edges are the free sheet's in HSE06, each moved as spin–orbit coupling moves r²SCAN's. The code is our DFT code, but for the crystal, the spin–orbit shifts and the glass's ε∞, which are VASP's.", "check_against_measurements": {"summary": "This method failed its check, against 20 barriers for holes by photoemission on MoS₂ and WS₂ of one or more layers. A change of insulator was 1.31 eV off (root mean square), where 0.5 was allowed and predicting no change gives 1.28. The values were 1.0 eV off, and the worst, one each of TiO₂ and ZnO, 2.5 eV. Three changes of channel on silica were 0.95 eV off, against 0.57. Six conduction edges by internal photoemission were from 0.4 eV too low to 1.4 eV too high. These figures are from before hydrogen was tethered to the anions in the melt. The channel's gap, which the barrier for electrons subtracts, is unchecked, as are the density, the permittivity and the bonds.", "properties": {}}, "caveats": ["The barriers rest on the dipoles of the film's faces, which the potential and the assumed amount of hydrogen set, and the standard errors leave that out. The potential feels no long-range field, and nothing keeps a film unpolarised. So a stack's barriers are for the film's middle, between faces whose own can differ by 2 eV. An insulator that is grown on a sheet may meet it quite differently, and its screening of the sheet's gap isn't included.", "A stack has a gap if r²SCAN gives it over 0.3 eV at its one k-point. The others are averaged in, and the mean is unsound if they are the majority.", "By our own rule, a cell is partly crystallised if its cations' strongest Bragg peak is over half a perfect crystal's. Glassy ones have 0.15 to 0.4 of it, and some lie between.", "The hybrid's gaps of these glasses can miss those of real films by about 2 eV either way. Silica's is 9.9 eV against a measured 8.9 (Afanas'ev and Stesmans, 2000).", "The quick quench leaves defects in some films, such as molecules of water, or silicon with under four anions."], "this_stack": {"electron_barrier_ev": 1.984, "hole_barrier_ev": 1.913, "r2scan_gap_at_one_k_point_ev": 1.72}, "mean_of_all_stacks": {"electron_barrier_ev": 2.103, "hole_barrier_ev": 1.795, "percent_with_a_gap": 100.0}, "partly_crystallised": false, "strongest_bragg_peak_of_the_cations": 0.19, "closest_pair_across_without_hydrogen": {"atoms": "Se–Mg", "angstrom": 2.66}, "hydrogens_on_no_anion": 0, "oxygens_with_two_or_more_hydrogens": 0, "quench_ps": 14.7, "structure_from_learned_potential": {"lattice_angstrom": [[11.424, 0.0, 0.0], [-5.712, 9.894, 0.0], [0.0, 0.0, 25.256]], "sites_fractional": [["W", 0.1437, 0.6517, 0.0619], ["Se", 0.8072, 0.3169, 0.9972], ["Se", 0.8103, 0.3174, 0.1282], ["W", 0.3108, 0.9836, 0.0644], ["Se", 0.9752, 0.6507, 0.9971], ["Se", 0.9768, 0.649, 0.1281], ["W", 0.1443, 0.152, 0.0641], ["Se", 0.8096, 0.8171, 0.9965], ["Se", 0.8067, 0.8192, 0.1275], ["W", 0.3108, 0.4829, 0.0621], ["Se", 0.9791, 0.1488, 0.9967], ["Se", 0.974, 0.1493, 0.1284], ["W", 0.4744, 0.8166, 0.0626], ["Se", 0.1429, 0.4828, 0.9958], ["Se", 0.141, 0.4811, 0.1248], ["W", 0.4759, 0.3178, 0.0638], ["Se", 0.1422, 0.9822, 0.0008], ["Se", 0.1413, 0.9823, 0.1297], ["W", 0.642, 0.6515, 0.0624], ["Se", 0.31, 0.3153, 0.9971], ["Se", 0.3105, 0.3189, 0.1297], ["W", 0.8086, 0.9842, 0.0617], ["Se", 0.4759, 0.6509, 0.9961], ["Se", 0.4752, 0.6505, 0.1285], ["W", 0.6421, 0.1501, 0.0633], ["Se", 0.3096, 0.8191, 0.9965], ["Se", 0.3085, 0.8153, 0.1289], ["W", 0.8087, 0.4838, 0.0629], ["Se", 0.4752, 0.1506, 0.998], ["Se", 0.4777, 0.152, 0.1301], ["W", 0.9731, 0.8153, 0.0636], ["Se", 0.642, 0.4833, 0.9973], ["Se", 0.6437, 0.4868, 0.1286], ["W", 0.9741, 0.314, 0.0614], ["Se", 0.6405, 0.9833, 0.9968], ["Se", 0.6422, 0.9827, 0.1284], ["O", 0.6638, 0.0521, 0.7229], ["O", 0.2604, 0.9105, 0.4797], ["O", 0.806, 0.0048, 0.2611], ["O", 0.943, 0.3618, 0.267], ["O", 0.8957, 0.3296, 0.6996], ["O", 0.2386, 0.6245, 0.2345], ["O", 0.9547, 0.7477, 0.5238], ["Mg", 0.0724, 0.8845, 0.5743], ["Mg", 0.3809, 0.8174, 0.518], ["Mg", 0.8362, 0.1341, 0.685], ["O", 0.3418, 0.376, 0.5848], ["Mg", 0.9381, 0.7844, 0.2938], ["O", 0.2087, 0.1204, 0.788], ["Mg", 0.4881, 0.9401, 0.6952], ["Mg", 0.4746, 0.6278, 0.4543], ["O", 0.4587, 0.7577, 0.7109], ["O", 0.4098, 0.1319, 0.5731], ["Mg", 0.1206, 0.1734, 0.8473], ["Mg", 0.1316, 0.3542, 0.3378], ["O", 0.8605, 0.3781, 0.4815], ["Mg", 0.9629, 0.6351, 0.7855], ["Mg", 0.8378, 0.7716, 0.4723], ["O", 0.9475, 0.9782, 0.8309], ["Mg", 0.2923, 0.5288, 0.554], ["O", 0.1292, 0.5551, 0.5265], ["O", 0.9623, 0.8431, 0.6398], ["O", 0.4645, 0.0433, 0.8558], ["O", 0.2616, 0.2354, 0.6834], ["O", 0.0073, 0.7259, 0.8554], ["Mg", 0.9259, 0.9191, 0.7567], ["O", 0.4794, 0.52, 0.6821], ["O", 0.2446, 0.3696, 0.8561], ["Mg", 0.1302, 0.6386, 0.3503], ["Mg", 0.3889, 0.2159, 0.4057], ["Mg", 0.0778, 0.8, 0.6857], ["O", 0.7214, 0.2662, 0.8158], ["O", 0.0387, 0.8298, 0.7583], ["O", 0.0694, 0.9891, 0.2974], ["O", 0.5447, 0.9973, 0.5072], ["Mg", 0.4123, 0.5802, 0.7463], ["O", 0.7807, 0.5224, 0.7472], ["Mg", 0.2624, 0.3478, 0.4284], ["O", 0.6298, 0.1365, 0.2912], ["Mg", 0.2963, 0.0507, 0.7396], ["Mg", 0.4142, 0.7189, 0.634], ["Mg", 0.4366, 0.8658, 0.8317], ["Mg", 0.3759, 0.1495, 0.8393], ["Mg", 0.1546, 0.9966, 0.4548], ["O", 0.0173, 0.6606, 0.2969], ["O", 0.0161, 0.2049, 0.5199], ["Mg", 0.8416, 0.0628, 0.8365], ["Mg", 0.3843, 0.6219, 0.2716], ["Mg", 0.6395, 0.3812, 0.7982], ["O", 0.1917, 0.7998, 0.5755], ["Mg", 0.5886, 0.2748, 0.5908], ["Mg", 0.8951, 0.3262, 0.7806], ["O", 0.2349, 0.2622, 0.3587], ["Mg", 0.3114, 0.8989, 0.4042], ["O", 0.7168, 0.2225, 0.5685], ["Mg", 0.0767, 0.9139, 0.834], ["Mg", 0.1307, 0.2266, 0.7451], ["O", 0.7535, 0.7201, 0.3214], ["O", 0.7839, 0.0093, 0.6217], ["O", 0.5162, 0.3402, 0.8668], ["O", 0.9725, 0.0733, 0.7062], ["O", 0.4717, 0.9189, 0.6218], ["O", 0.4779, 0.2159, 0.7632], ["Mg", 0.6619, 0.6306, 0.3865], ["Mg", 0.2031, 0.7604, 0.2611], ["O", 0.1514, 0.3059, 0.2527], ["Mg", 0.4298, 0.4466, 0.8476], ["O", 0.3779, 0.744, 0.4445], ["Mg", 0.5483, 0.4926, 0.6115], ["O", 0.4703, 0.5127, 0.2726], ["Mg", 0.3313, 0.9574, 0.6096], ["Mg", 0.0082, 0.1068, 0.2689], ["Mg", 0.3134, 0.1984, 0.6138], ["O", 0.5995, 0.7754, 0.3956], ["Mg", 0.1763, 0.4661, 0.8133], ["O", 0.3447, 0.6682, 0.8078], ["O", 0.2578, 0.5566, 0.3493], ["Mg", 0.266, 0.0515, 0.3116], ["O", 0.3781, 0.9298, 0.7573], ["Mg", 0.1009, 0.7128, 0.4985], ["Mg", 0.0846, 0.4831, 0.7053], ["O", 0.5121, 0.8056, 0.2944], ["O", 0.5509, 0.2313, 0.4476], ["Mg", 0.8314, 0.4172, 0.553], ["O", 0.9075, 0.5354, 0.6151], ["Mg", 0.2736, 0.729, 0.7476], ["Mg", 0.5712, 0.1085, 0.7773], ["O", 0.2999, 0.4773, 0.4821], ["O", 0.1432, 0.6744, 0.6887], ["O", 0.7426, 0.8001, 0.729], ["Mg", 0.8145, 0.1803, 0.2872], ["O", 0.1215, 0.0813, 0.5828], ["Mg", 0.6439, 0.7569, 0.5477], ["Mg", 0.5735, 0.2595, 0.268], ["O", 0.9985, 0.2356, 0.8032], ["Mg", 0.4233, 0.0884, 0.499], ["Mg", 0.0222, 0.3663, 0.4947], ["O", 0.8103, 0.913, 0.5211], ["Mg", 0.6232, 0.4694, 0.4744], ["Mg", 0.4545, 0.3417, 0.7148], ["O", 0.287, 0.8121, 0.3341], ["O", 0.6396, 0.9599, 0.8243], ["O", 0.6321, 0.6468, 0.4886], ["Mg", 0.6859, 0.8447, 0.3211], ["Mg", 0.6395, 0.0278, 0.5808], ["O", 0.84, 0.7239, 0.2257], ["O", 0.2363, 0.9877, 0.6672], ["O", 0.454, 0.7136, 0.5576], ["Mg", 0.5932, 0.9359, 0.4357], ["Mg", 0.6535, 0.1254, 0.873], ["Mg", 0.6653, 0.6037, 0.7271], ["Mg", 0.8633, 0.4646, 0.2945], ["Mg", 0.6347, 0.8774, 0.7542], ["O", 0.2067, 0.0678, 0.8833], ["Mg", 0.4763, 0.9555, 0.3034], ["O", 0.0461, 0.5184, 0.7832], ["Mg", 0.8268, 0.6426, 0.5834], ["O", 0.4515, 0.2263, 0.3275], ["O", 0.0794, 0.6327, 0.4236], ["Mg", 0.42, 0.3877, 0.3301], ["O", 0.0808, 0.3615, 0.4193], ["O", 0.2701, 0.1951, 0.4691], ["O", 0.5068, 0.9932, 0.3829], ["Mg", 0.1122, 0.6158, 0.6067], ["Mg", 0.2861, 0.415, 0.6587], ["Mg", 0.667, 0.5876, 0.2611], ["O", 0.5228, 0.4972, 0.7811], ["O", 0.7829, 0.5938, 0.4285], ["O", 0.3257, 0.9678, 0.253], ["Mg", 0.2054, 0.5627, 0.4404], ["O", 0.591, 0.3626, 0.6571], ["Mg", 0.1005, 0.4434, 0.2276], ["Mg", 0.7913, 0.848, 0.6529], ["O", 0.4823, 0.4553, 0.405], ["O", 0.2332, 0.5404, 0.6281], ["O", 0.7012, 0.4404, 0.2623], ["Mg", 0.6978, 0.195, 0.4859], ["O", 0.6893, 0.6846, 0.6096], ["Mg", 0.9297, 0.0569, 0.5704], ["Mg", 0.0939, 0.0442, 0.6618], ["O", 0.8223, 0.1497, 0.9003], ["O", 0.9561, 0.1676, 0.3367], ["Mg", 0.793, 0.4274, 0.6795], ["Mg", 0.2047, 0.2455, 0.5307], ["O", 0.2413, 0.0232, 0.3865], ["O", 0.772, 0.1052, 0.4384], ["O", 0.8098, 0.352, 0.3654], ["O", 0.9772, 0.9608, 0.4313], ["O", 0.218, 0.4322, 0.7335], ["Mg", 0.8964, 0.0533, 0.4677], ["Mg", 0.8958, 0.2522, 0.3938], ["Mg", 0.4178, 0.7463, 0.3651], ["Mg", 0.0701, 0.0715, 0.3681], ["O", 0.6702, 0.4513, 0.5513], ["Mg", 0.8796, 0.4981, 0.4217], ["Mg", 0.6112, 0.1947, 0.3708], ["H", 0.343, 0.0038, 0.2176], ["H", 0.8733, 0.6814, 0.2021], ["H", 0.2425, 0.3293, 0.2432], ["H", 0.7563, 0.963, 0.2292], ["H", 0.545, 0.3381, 0.9024], ["H", 0.8938, 0.2415, 0.9045], ["H", 0.2074, 0.0466, 0.9201], ["H", 0.9996, 0.69, 0.8903]]}, "structure_after_r2scan": {"lattice_angstrom": [[11.424, 0.0, 0.0], [-5.712, 9.894, 0.0], [0.0, 0.0, 25.256]], "sites_fractional": [["W", 0.1156, 0.6419, 0.0611], ["Se", 0.78, 0.308, 0.9953], ["Se", 0.7811, 0.3062, 0.1286], ["W", 0.2816, 0.973, 0.063], ["Se", 0.9466, 0.6407, 0.9964], ["Se", 0.9492, 0.6389, 0.128], ["W", 0.1169, 0.142, 0.0639], ["Se", 0.7818, 0.8075, 0.9952], ["Se", 0.7792, 0.8097, 0.1283], ["W", 0.2834, 0.4732, 0.0614], ["Se", 0.9528, 0.14, 0.9965], ["Se", 0.9468, 0.1407, 0.1284], ["W", 0.4468, 0.8066, 0.0615], ["Se", 0.115, 0.4733, 0.9951], ["Se", 0.1136, 0.4719, 0.1247], ["W", 0.4479, 0.3082, 0.0628], ["Se", 0.1117, 0.9716, 0.9992], ["Se", 0.1135, 0.972, 0.1298], ["W", 0.6149, 0.643, 0.0619], ["Se", 0.2817, 0.3055, 0.996], ["Se", 0.2836, 0.3096, 0.1294], ["W", 0.7818, 0.9743, 0.0611], ["Se", 0.4481, 0.6405, 0.995], ["Se", 0.4475, 0.641, 0.1282], ["W", 0.6153, 0.1415, 0.0617], ["Se", 0.2814, 0.8089, 0.9952], ["Se", 0.281, 0.8052, 0.1281], ["W", 0.7811, 0.4727, 0.0625], ["Se", 0.4468, 0.141, 0.9966], ["Se", 0.45, 0.1422, 0.1286], ["W", 0.9444, 0.8053, 0.0634], ["Se", 0.6148, 0.4745, 0.9966], ["Se", 0.6159, 0.4765, 0.1285], ["W", 0.9452, 0.3047, 0.0609], ["Se", 0.6142, 0.9739, 0.9954], ["Se", 0.6145, 0.9737, 0.1276], ["O", 0.6792, 0.0543, 0.7254], ["O", 0.2679, 0.9177, 0.484], ["O", 0.8135, 0.0003, 0.2626], ["O", 0.9155, 0.3563, 0.2474], ["O", 0.9027, 0.3298, 0.7011], ["O", 0.2363, 0.6218, 0.2326], ["O", 0.9642, 0.7538, 0.5254], ["Mg", 0.0884, 0.8859, 0.5758], ["Mg", 0.3834, 0.8319, 0.5202], ["Mg", 0.8485, 0.1371, 0.6855], ["O", 0.3448, 0.3777, 0.5839], ["Mg", 0.9297, 0.7825, 0.2943], ["O", 0.217, 0.1205, 0.789], ["Mg", 0.5104, 0.9455, 0.6929], ["Mg", 0.4762, 0.6591, 0.4672], ["O", 0.4728, 0.7614, 0.709], ["O", 0.4236, 0.1371, 0.5762], ["Mg", 0.1288, 0.1745, 0.8479], ["Mg", 0.1412, 0.3584, 0.3434], ["O", 0.8625, 0.3853, 0.4788], ["Mg", 0.9749, 0.6354, 0.7869], ["Mg", 0.8493, 0.7781, 0.472], ["O", 0.9554, 0.9745, 0.8348], ["Mg", 0.2877, 0.53, 0.5528], ["O", 0.115, 0.5447, 0.5318], ["O", 0.9681, 0.8407, 0.6393], ["O", 0.4669, 0.0407, 0.8555], ["O", 0.2699, 0.2366, 0.6833], ["O", 0.0278, 0.7281, 0.8571], ["Mg", 0.9353, 0.9205, 0.7593], ["O", 0.4868, 0.5221, 0.6809], ["O", 0.2526, 0.3725, 0.8571], ["Mg", 0.1282, 0.6533, 0.3492], ["Mg", 0.4003, 0.2147, 0.4057], ["Mg", 0.0817, 0.7986, 0.6875], ["O", 0.7251, 0.2634, 0.8165], ["O", 0.046, 0.8301, 0.7602], ["O", 0.0737, 0.9848, 0.3], ["O", 0.5539, 0.0053, 0.5072], ["Mg", 0.4207, 0.5816, 0.7447], ["O", 0.7907, 0.5251, 0.7488], ["Mg", 0.2974, 0.3606, 0.431], ["O", 0.6319, 0.1335, 0.2882], ["Mg", 0.3059, 0.0546, 0.7384], ["Mg", 0.4349, 0.7213, 0.6307], ["Mg", 0.4421, 0.8655, 0.831], ["Mg", 0.3839, 0.1518, 0.8388], ["Mg", 0.163, 0.0017, 0.4601], ["O", 0.0123, 0.6596, 0.2927], ["O", 0.022, 0.2085, 0.5189], ["Mg", 0.8477, 0.0574, 0.8399], ["Mg", 0.376, 0.6184, 0.2756], ["Mg", 0.6486, 0.3822, 0.798], ["O", 0.2083, 0.8014, 0.5766], ["Mg", 0.6037, 0.2831, 0.5918], ["Mg", 0.8991, 0.3189, 0.7828], ["O", 0.2406, 0.2661, 0.3624], ["Mg", 0.3149, 0.8984, 0.4084], ["O", 0.7319, 0.2323, 0.5679], ["Mg", 0.0881, 0.9145, 0.8359], ["Mg", 0.1392, 0.2271, 0.7455], ["O", 0.7452, 0.7171, 0.3241], ["O", 0.7954, 0.0143, 0.6216], ["O", 0.5251, 0.3425, 0.8662], ["O", 0.9811, 0.0719, 0.7071], ["O", 0.4867, 0.9211, 0.6197], ["O", 0.4861, 0.2195, 0.763], ["Mg", 0.6555, 0.6329, 0.3925], ["Mg", 0.1988, 0.7589, 0.2564], ["O", 0.1547, 0.3111, 0.255], ["Mg", 0.4368, 0.4458, 0.8462], ["O", 0.3697, 0.7537, 0.4448], ["Mg", 0.5576, 0.4966, 0.6106], ["O", 0.4566, 0.5037, 0.2734], ["Mg", 0.3446, 0.9614, 0.6121], ["Mg", 0.0172, 0.1107, 0.2741], ["Mg", 0.321, 0.2026, 0.613], ["O", 0.5994, 0.7838, 0.3993], ["Mg", 0.1871, 0.4722, 0.8142], ["O", 0.3517, 0.6714, 0.8055], ["O", 0.2569, 0.5697, 0.349], ["Mg", 0.2662, 0.017, 0.3142], ["O", 0.3946, 0.9372, 0.7536], ["Mg", 0.1037, 0.7088, 0.4994], ["Mg", 0.0878, 0.483, 0.7105], ["O", 0.5103, 0.8022, 0.2953], ["O", 0.5581, 0.2255, 0.4457], ["Mg", 0.8493, 0.4299, 0.5522], ["O", 0.9155, 0.5426, 0.6175], ["Mg", 0.2944, 0.7385, 0.7427], ["Mg", 0.5776, 0.111, 0.7756], ["O", 0.3036, 0.4889, 0.4795], ["O", 0.1454, 0.6716, 0.6921], ["O", 0.7528, 0.8019, 0.7305], ["Mg", 0.817, 0.182, 0.28], ["O", 0.1288, 0.0815, 0.5823], ["Mg", 0.6563, 0.7629, 0.5468], ["Mg", 0.5727, 0.2552, 0.2673], ["O", 0.0022, 0.2277, 0.8048], ["Mg", 0.4302, 0.0998, 0.5008], ["Mg", 0.0227, 0.3681, 0.4922], ["O", 0.8145, 0.9198, 0.5188], ["Mg", 0.6332, 0.4768, 0.4755], ["Mg", 0.4637, 0.3455, 0.7142], ["O", 0.2793, 0.8308, 0.3307], ["O", 0.6453, 0.9548, 0.8269], ["O", 0.6353, 0.6515, 0.4863], ["Mg", 0.686, 0.8483, 0.3238], ["Mg", 0.6546, 0.0372, 0.5786], ["O", 0.8274, 0.7205, 0.2253], ["O", 0.2392, 0.9849, 0.667], ["O", 0.4607, 0.7157, 0.5502], ["Mg", 0.6013, 0.9481, 0.4363], ["Mg", 0.6558, 0.1204, 0.8717], ["Mg", 0.6757, 0.6062, 0.7275], ["Mg", 0.8572, 0.4631, 0.2884], ["Mg", 0.6443, 0.8774, 0.7563], ["O", 0.2184, 0.0721, 0.8851], ["Mg", 0.4783, 0.9543, 0.2993], ["O", 0.0458, 0.5091, 0.7874], ["Mg", 0.8395, 0.654, 0.5874], ["O", 0.4493, 0.2115, 0.3266], ["O", 0.0834, 0.6402, 0.4231], ["Mg", 0.4235, 0.3758, 0.3289], ["O", 0.0794, 0.3679, 0.4179], ["O", 0.288, 0.2005, 0.4726], ["O", 0.5078, 0.9859, 0.3799], ["Mg", 0.1209, 0.6174, 0.6095], ["Mg", 0.2937, 0.4186, 0.658], ["Mg", 0.6551, 0.5868, 0.2641], ["O", 0.5302, 0.4992, 0.7802], ["O", 0.7911, 0.6032, 0.4288], ["O", 0.3278, 0.9621, 0.2463], ["Mg", 0.2082, 0.5637, 0.4328], ["O", 0.6039, 0.3689, 0.6583], ["Mg", 0.0963, 0.4396, 0.2293], ["Mg", 0.801, 0.8537, 0.6545], ["O", 0.4918, 0.439, 0.4039], ["O", 0.2522, 0.5525, 0.6279], ["O", 0.6892, 0.4394, 0.2603], ["Mg", 0.7047, 0.203, 0.4852], ["O", 0.6944, 0.692, 0.61], ["Mg", 0.9373, 0.0575, 0.5688], ["Mg", 0.101, 0.0449, 0.6614], ["O", 0.8221, 0.1475, 0.9026], ["O", 0.9584, 0.188, 0.3316], ["Mg", 0.8037, 0.4314, 0.6808], ["Mg", 0.2079, 0.2466, 0.531], ["O", 0.2448, 0.0243, 0.3903], ["O", 0.7788, 0.1142, 0.4363], ["O", 0.8131, 0.3595, 0.3602], ["O", 0.9882, 0.9676, 0.433], ["O", 0.2248, 0.433, 0.734], ["Mg", 0.9034, 0.0612, 0.4656], ["Mg", 0.8976, 0.2602, 0.3901], ["Mg", 0.4251, 0.759, 0.3673], ["Mg", 0.0967, 0.0704, 0.3714], ["O", 0.6786, 0.4588, 0.5523], ["Mg", 0.882, 0.5033, 0.419], ["Mg", 0.6149, 0.1901, 0.3687], ["H", 0.345, 0.0059, 0.2123], ["H", 0.8527, 0.6598, 0.2092], ["H", 0.2503, 0.3449, 0.2483], ["H", 0.7715, 0.9487, 0.2311], ["H", 0.5553, 0.3408, 0.9016], ["H", 0.8945, 0.2398, 0.904], ["H", 0.2247, 0.0526, 0.9216], ["H", 0.0291, 0.6885, 0.8903]]}, "definitions": "The barrier for holes is the channel's valence edge less the insulator's, and that for electrons is the insulator's conduction edge less the channel's. By our own rule, the glass's valence edge passes over one filled level for every 20 anions, which in oxides usually puts it 0.2 to 0.7 eV under the highest, and with nitrogen can put it further. Its conduction edge passes over up to as many empty levels that are spread over fewer than ten atoms.", "run_times": ["r²SCAN and HSE06 on the channel in our DFT code, 2 runs (3 to 12 atoms): 24 to 45 s each on 16 vCPUs (AMD EPYC, Intel Xeon).", "melt, quench and vibrations of the glass with PET-MAD, 6 runs (132 atoms): 2,167 to 2,276 s each on 4 vCPUs (AMD EPYC).", "r²SCAN relaxation of the glass in our DFT code, 6 runs (132 atoms): 111 to 925 s each on 16 vCPUs (AMD EPYC, Intel Xeon).", "levels of the glass in our DFT code, once with HSE06 and twice with dielectric-dependent PBE0, 6 runs (132 atoms): 323 to 548 s each on 16 vCPUs (AMD EPYC).", "melt and quench of the film with PET-MAD, 16 runs (168 atoms): 2,669 to 4,823 s each on 4 vCPUs (AMD EPYC).", "relaxation of the sheet on the film with PET-MAD and D3, 16 runs (204 atoms): 609 to 923 s each on 4 vCPUs (AMD EPYC).", "r²SCAN+rVV10 relaxation of the stack in our DFT code, 16 runs (204 atoms): 79 to 272 s each on 16 vCPUs (AMD EPYC, Intel Xeon)."]}